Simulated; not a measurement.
{"formula": "Hf4CO", "space_group": "P2_1/c", "property": "optical response and colour of a metal", "method": {"name": "r²SCAN", "program": "dft", "known_error": "In our tests on 21 metals, its reflectance near 633 nm missed the measured one by 4 percentage points in the median, but by 19 to 28 in copper, TiN and AuAl₂, and in an earlier test by 38 in VN."}, "notes": ["The spectrum is that of independent particles, without local fields or spin–orbit coupling. The free electrons' damping isn't calculated, but taken as 0.1 eV. The transitions between bands are smeared by 0.1 eV, and their lifetimes, which would smooth peaks and dips, are left out.", "A reflectance is a flat surface's at normal incidence, and the colour is that of its mirror reflection in daylight. They and ε are means over polarisations. The film is free-standing and has that mean ε, and the sunlight is AM1.5G. The sphere is far smaller than the wavelength, and a value for a range is a mean over photon energy.", "The lowest plasmon is taken as the first energy at which ε₁ rises through zero with an ε₂ under 2, or under 5 if that zero is sharp. The strongest peak of energy loss can lie far higher. Over 8 eV ε₁ often grazes zero, so the plasmon can be many eV wide, and another zero could have counted. Its energy hasn't been tested against measurement."], "structure": {"cell": {"a": 6.439, "b": 5.23, "c": 6.412, "beta": 119.2}, "sites": [["Hf", "4e", 0.1645, 0.2395, 0.3381], ["Hf", "4e", 0.3346, 0.7325, 0.6608], ["C", "2a", 0, 0, 0], ["O", "2d", 0.5, 0, 0.5]], "relaxed_in": "r²SCAN", "starting_structure": "a calculated one from the Alexandria database"}, "values": {"unscreened_plasma_energy_of_free_electrons_eV": 2.93, "least_unscreened_plasma_energy_over_polarisations_eV": 2.38, "polarisation_of_plasmon_and_onset": "in the direction in which the crystal conducts best", "lowest_plasmon_eV": 17.08, "interband_onset_eV": null, "reflectance_percent": {"450 nm": 40, "550 nm": 42, "633 nm": 47, "650 nm": 48}, "permittivity_at_633_nm": {"ε1": 0.43, "ε2": 14}, "interband_ε2": {"0.5 eV": 43, "0.75 eV": 31, "1 eV": 28, "1.25 eV": 25, "1.5 eV": 21, "2 eV": 13, "3 eV": 10, "5 eV": 7.7}, "colour_CIELAB": {"L*": 71, "a*": 3, "b*": 2, "C*": 3}, "sunlight_absorbed_by_an_opaque_piece_percent": 49, "daylight_through_a_10_nm_film_percent": 35, "width_of_hyperbolic_range_eV": 0.0, "absorption_of_a_small_sphere_in_water_um2_per_um3": {"400 to 700 nm": 17, "700 to 1350 nm": 6.5}, "mean_interband_ε2_from_800_to_2500_nm": 28}, "ground_state": {"method": "r²SCAN", "program": "dft", "energy_above_hull_meV_per_atom": 62, "magnetic_order": "none"}, "notes_on_the_results": {"notes": ["The free electrons' plasma energy is 2.93 eV (3.7 at 57° from a, 2.5 at 28° from c and 2.4 along b). The plasmon is given for light polarised in the direction in which the crystal conducts best. That polarisation's ε₁ first rises through zero at 2.02 eV, but with an ε₂ of 10 that is too damped to count as a plasmon. The lowest zero that is sharp, or has little loss, is the plasmon at 17.08 eV.", "For light polarised in the direction in which the crystal conducts best, the ε₂ of the transitions between bands is already over 1 at 0.3 eV, the lowest energy that is looked at, so no onset is given. A clear window, in which it stays under 1 just above the plasmon, is looked for only where the plasmon lies under 5 eV.", "At 633 nm, by axis, ε is −0.62 + 11i at 57° from c, 0.39 + 19i at 28° from a and 1.5 + 12i along b. Depending on the polarisation, the reflectance runs from 43 to 53%, a contrast of 10 points.", "The absorption of a small sphere of it in water has no strong, clear peak between 0.5 and 5 eV, but rises to 53 μm² per μm³ by 5 eV. The sphere's plasmon needs ε₁ near −3.5 and a small ε₂.", "From 0.51 eV to 3.08 eV, ε₁ is negative for one polarisation and positive for another, and that is the widest of several such stretches. But to count as hyperbolic it has to be larger in size than ε₂ in both, and no such range is 0.05 eV wide. Within that stretch it comes nearest at 0.93 eV, where ε is −7.8 + 24i at 59° from c and 10 + 32i at 30° from a."]}, "run_times": {"this_property": ["r²SCAN single point with independent-particle optics (12 atoms, 320 k-points, 80-point k-mesh for the optics, 213 bands, k·p interpolation between the k-points): 45 s on 16 vCPUs (AMD EPYC)."]}}